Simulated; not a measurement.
{"formula": "Mg6Cu6Zn", "space_group": "P6/mmm", "property": "optical response and colour of a metal", "method": {"name": "r²SCAN", "program": "dft", "known_error": "In our tests on 21 metals, its reflectance near 633 nm missed the measured one by 4 percentage points in the median, but by 19 to 28 in copper, TiN and AuAl₂, and in an earlier test by 38 in VN."}, "notes": ["The spectrum is that of independent particles, without local fields or spin–orbit coupling. The free electrons' damping isn't calculated, but taken as 0.1 eV. The transitions between bands are smeared by 0.1 eV, and their lifetimes, which would smooth peaks and dips, are left out.", "A reflectance is a flat surface's at normal incidence, and the colour is that of its mirror reflection in daylight. They and ε are means over polarisations. The film is free-standing and has that mean ε, and the sunlight is AM1.5G. The sphere is far smaller than the wavelength, and a value for a range is a mean over photon energy.", "r²SCAN puts the filled d bands of Cu too high, so any transitions from them begin too low, in a true metal by some tenths of an eV.", "The lowest plasmon is taken as the first energy at which ε₁ rises through zero with an ε₂ under 2, or under 5 if that zero is sharp. The strongest peak of energy loss can lie far higher. Over 8 eV ε₁ often grazes zero, so the plasmon can be many eV wide, and another zero could have counted. Its energy hasn't been tested against measurement."], "structure": {"cell": {"a": 5.116, "c": 9.019}, "sites": [["Mg", "2c", "1/3", "2/3", 0], ["Mg", "2d", "1/3", "2/3", 0.5], ["Mg", "2e", 0, 0, 0.3258], ["Cu", "6i", 0.5, 0, 0.2457], ["Zn", "1a", 0, 0, 0]], "relaxed_in": "r²SCAN", "starting_structure": "a calculated one from the Alexandria database"}, "values": {"unscreened_plasma_energy_of_free_electrons_eV": 6.42, "least_unscreened_plasma_energy_over_polarisations_eV": 6.19, "polarisation_of_plasmon_and_onset": "none, as they are those of the mean ε", "lowest_plasmon_eV": 10.86, "interband_onset_eV": null, "reflectance_percent": {"450 nm": 80, "550 nm": 81, "633 nm": 81, "650 nm": 81}, "permittivity_at_633_nm": {"ε1": -24, "ε2": 17}, "interband_ε2": {"0.5 eV": 76, "0.75 eV": 68, "1 eV": 57, "1.25 eV": 34, "1.5 eV": 32, "2 eV": 16, "3 eV": 5.0, "5 eV": 3.3}, "plasmonic_quality_−ε1/ε2_at_633_nm": 1.5, "colour_CIELAB": {"L*": 92, "a*": -1, "b*": 1, "C*": 1}, "sunlight_absorbed_by_an_opaque_piece_percent": 19, "daylight_through_a_10_nm_film_percent": 22, "width_of_hyperbolic_range_eV": 0.0, "absorption_of_a_small_sphere_in_water_um2_per_um3": {"400 to 700 nm": 11, "700 to 1350 nm": 2.3}, "mean_interband_ε2_from_800_to_2500_nm": 52}, "ground_state": {"method": "r²SCAN", "program": "dft", "energy_above_hull_meV_per_atom": 99, "magnetic_order": "none"}, "notes_on_the_results": {"notes": ["The free electrons' plasma energy is 6.42 eV (6.2 across c and 6.8 along c). With the transitions between bands, the lowest plasmon lies at 10.86 eV, where the mean ε₁ rises through zero and ε₂, with the free electrons' part, is 0.74.", "The mean ε₂ of the transitions between bands is already over 1 at 0.3 eV, the lowest energy that is looked at, so no onset is given. A clear window, in which it stays under 1 just above the plasmon, is looked for only where the plasmon lies under 5 eV.", "At 633 nm, depending on the polarisation, it reflects 78% across c and 86% along c, a contrast of 8 points.", "The absorption of a small sphere of it in water has no strong, clear peak between 0.5 and 5 eV, but rises to 159 μm² per μm³ by 5 eV. The sphere's plasmon needs ε₁ near −3.5 and a small ε₂."]}, "run_times": {"this_property": ["r²SCAN single point with independent-particle optics (13 atoms, 405 k-points, 157 bands, k·p interpolation between the k-points): 3.3 min on 4 vCPUs (Intel Xeon)."]}}